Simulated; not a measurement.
{"formula": "SrCo2Al3", "space_group": "Cmcm", "property": "relaxed structure and formation energy", "method": {"name": "r²SCAN", "program": "dft", "known_error": "On magnetic metals in our tests, it missed measured formation enthalpies by 0.08 eV per atom and volumes by 2% on average. Its competing phases and elements may have used any of our builds. Put on one zero, their energies agreed within 0.13 meV per atom in nine of ten, but about one magnetic run in fifty ended in another state."}, "notes": ["A learned potential took the relaxation's first steps, and DFT finished it. No distortion of lower symmetry was looked for, except any that an order of spins or orbitals brings, so the crystal may be unstable against one.", "The hull is built from a list of measured and predicted phases of these elements, in the same method. Most of those were relaxed by a learned potential and then loosely by DFT, which in a few left the potential's cell as it was.", "In our tests the cohesive energies of 22 transition metals missed by 0.4 eV per atom on average, and a compound carries its elements' errors in proportion.", "The states at the Fermi level are averaged over about 0.1 eV.", "A label such as Al1 counts that element's sites, in the structure's order.", "Our list of phases has no other structure of this formula, so none was compared.", "r²SCAN puts the magnetic metals Cr, Fe and Co too low in energy beside many of their compounds, so one that has been made can seem unstable, most of all where that element is among its competing phases. In our tests, the formation energies of CoSb, Co₂P, Zr₂Co, HfCo₂, FeGe, FeSi and Cr₃Si lay about 0.1 to 0.2 eV per atom above measured ones, but those of Pt's alloys with Cr or Fe (CrPt₃, FePt, FePt₃ and Fe₃Pt) lay about as far below.", "r²SCAN can give a metal moments that are too large, or that the real one lacks, and can choose the wrong order."], "caution": "Some of these results are doubtful; see the notes after them.", "values": {"formation_energy_eV_per_atom": -0.323, "energy_above_hull_meV_per_atom": 121, "cohesive_energy_eV_per_atom": 3.99, "band_gap_eV": 0.0, "states_at_fermi_level_per_eV_per_atom": 0.55, "unenhanced_sommerfeld_coefficient_mJ_per_K2_per_mol_of_atoms": 1.31, "density_g_per_cm3": 4.54, "volume_Å3_per_atom": 17.48, "magnetic_order": "antiferromagnetic", "kind_of_order_is_decided_in_this_method": true, "net_moment_μB_per_formula_unit": 0.0, "dimensions_of_bonding": 3, "is_polar": false, "nearest_neighbours_Å": {"Co–Al": 2.45, "Sr–Al": 3.25}, "neighbours": {"Sr": "11 Al at 3.25 to 3.73 Å, 2 Sr at 3.53 Å and 8 Co (4 at 3.57 and 4 at 3.70 Å)", "Co": "6 Al (2 at 2.45, 2 at 2.49 and 2 at 2.51 Å), 2 Co at 2.50 Å and 2 Sr at 3.57 Å", "Al1": "4 Co at 2.49 Å, 4 Al (2 at 2.68 and 2 at 2.70 Å) and 3 Sr (1 at 3.29 and 2 at 3.39 Å)", "Al2": "4 Co (2 at 2.45 and 2 at 2.51 Å), 3 Al (1 at 2.68 and 2 at 2.72 Å) and 4 Sr (1 at 3.25, 2 at 3.32 and 1 at 3.73 Å)"}, "lowest_mixture_of_other_formulas": [{"formula": "CoAl", "space_group": "Pm-3m", "share_of_atoms": 0.667, "formation_energy_eV_per_atom": -0.537, "structure_is_from": "the Materials Project"}, {"formula": "Sr8Al7", "space_group": "P2_13", "share_of_atoms": 0.208, "formation_energy_eV_per_atom": -0.244, "structure_is_from": "the Materials Project"}, {"formula": "Sr4Al5", "space_group": "P6_3/mmc", "share_of_atoms": 0.125, "formation_energy_eV_per_atom": -0.282, "structure_is_by_analogy": true}], "energy_above_that_mixture_meV_per_atom": 121}, "structure": {"cell": {"a": 10.405, "b": 8.058, "c": 5.003}, "sites": [["Sr", "4c", 0, 0.1543, 0.25], ["Co", "8e", 0.2985, 0, 0], ["Al", "4c", 0, 0.5626, 0.25], ["Al", "8g", 0.2012, 0.7706, 0.25]], "relaxed_in": "r²SCAN", "before_relaxation": {"source": "a calculated one from the Alexandria database", "space_group": "Cmcm", "cell": {"a": 10.293, "b": 7.721, "c": 5.277}, "sites": [["Sr", "4c", 0, 0.1514, 0.25], ["Co", "8e", 0.3044, 0, 0], ["Al", "4c", 0, 0.5577, 0.25], ["Al", "8g", 0.206, 0.7735, 0.25]]}}, "notes_on_the_results": {"notes": ["The formation energy is relative to fcc Sr (ferromagnetic in r²SCAN, unlike the real metal; the moments lower that metal by about 8 meV per Sr atom), ferromagnetic fcc Co (lower in r²SCAN than its usual form) and fcc Al.", "Against the structure on which the magnetic orders were first compared, the lowest one's relaxation strains the crystal by up to 2.6% and shifts atoms by up to 0.04 Å."]}, "run_times": {"relaxation_and_ground_state": ["The learned potential PET-OMat, first guess at the structure, which DFT may not use (12 atoms): 9 s on 4 vCPUs (AMD EPYC).", "r²SCAN single point, 5 runs (12 atoms): from 11 s (200 k-points, light settings) to 71 s (200 k-points, spin-polarised, light settings) on 4 vCPUs (Intel Xeon), summing to 3.0 min.", "r²SCAN single point, 17 runs (spin-polarised): from 8 s (12 atoms, 256 k-points, light settings) to 49 s (12 atoms, 200 k-points, light settings) on 16 vCPUs, summing to 5.5 min.", "r²SCAN relaxation, 3 runs (spin-polarised): from 15 s (12 atoms, 192 k-points, 5 steps) to 40 s (24 atoms, 96 k-points, 8 steps) on 16 vCPUs, summing to 94 s.", "r²SCAN single point (12 atoms, 200 k-points, spin-polarised, light settings): 29 s on 16 vCPUs (AMD EPYC).", "r²SCAN single point with band energies (24 atoms, 216 k-points, bands at 129 k-points, spin-polarised): 43 s on 16 vCPUs (AMD EPYC).", "Together these used 2.4 vCPU-hours."]}}